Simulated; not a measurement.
{"formula": "V4W3Ru", "space_group": "Pmmm", "property": "relaxed structure and formation energy", "method": {"name": "r²SCAN", "program": "our DFT code", "known_error": "On alloys and other crystals with few anions or none in our tests, it missed measured formation enthalpies by 0.05 eV per atom and volumes by 1.5% on average. Its competing phases and elements may have used any of our builds. Put on one zero, their energies agreed within 0.13 meV per atom in nine of ten, but about one magnetic run in fifty ended in another state."}, "notes": ["A learned potential took the relaxation's first steps, and DFT finished it. No distortion of lower symmetry was looked for, except any that an order of spins or orbitals brings, so the crystal may be unstable against one.", "The values with spin–orbit coupling rest on a further run, with no atom moved. All the others leave it out. In our tests on six compounds, our DFT code and VASP differed by 0.01 eV per atom on average in the coupling's effect on the formation energy.", "The hull is built from a list of measured and predicted phases of these elements, in the same method. Most of those were relaxed by a learned potential and then loosely by DFT, which in a few left the potential's cell as it was.", "In our tests the cohesive energies of 22 transition metals missed by 0.4 eV per atom on average, and a compound carries its elements' errors in proportion.", "The states at the Fermi level are averaged over about 0.1 eV.", "A label such as V1 counts that element's sites, in the structure's order.", "The formation energy is relative to bcc V, bcc W and hcp Ru.", "Our list of phases has no other structure of this formula, so none was compared."], "structure": {"cell": {"a": 3.043, "b": 4.315, "c": 8.614}, "sites": [["V", "1a", 0, 0, 0], ["V", "1c", 0, 0, 0.5], ["V", "2r", 0, 0.5, 0.2535], ["W", "1f", 0.5, 0.5, 0], ["W", "2s", 0.5, 0, 0.2527], ["Ru", "1h", 0.5, 0.5, 0.5]], "relaxed_in": "r²SCAN", "before_relaxation": {"source": "a calculated one from the Alexandria database", "space_group": "Pmmm", "cell": {"a": 3.056, "b": 4.343, "c": 8.687}, "sites": [["V", "1a", 0, 0, 0], ["V", "1c", 0, 0, 0.5], ["V", "2r", 0, 0.5, 0.2527], ["W", "1f", 0.5, 0.5, 0], ["W", "2s", 0.5, 0, 0.2527], ["Ru", "1h", 0.5, 0.5, 0.5]]}}, "values": {"formation_energy_eV_per_atom": -0.195, "energy_above_hull_meV_per_atom": 21, "cohesive_energy_eV_per_atom": 6.31, "band_gap_eV": 0.0, "states_at_fermi_level_per_eV_per_atom": 0.43, "unenhanced_sommerfeld_coefficient_mJ_per_K2_per_mol_of_atoms": 1.01, "density_g_per_cm3": 12.57, "volume_Å3_per_atom": 14.14, "magnetic_order": "none", "formation_energy_with_spin_orbit_eV_per_atom": -0.184, "band_gap_with_spin_orbit_eV": 0.0, "states_at_fermi_level_with_spin_orbit_per_eV_per_atom": 0.43, "dimensions_of_bonding": 3, "is_polar": false, "nearest_neighbours_Å": {"V–Ru": 2.61, "V–W": 2.62}, "neighbours": {"V1": "8 W (4 at 2.64 and 4 at 2.66 Å) and 6 V (2 at 3.04 and 4 at 3.07 Å)", "V2": "4 W at 2.62 Å, 4 Ru at 2.64 Å and 6 V (4 at 3.03 and 2 at 3.04 Å)", "V3": "2 Ru at 2.61 Å, 6 W (4 at 2.64 and 2 at 2.66 Å) and 6 V (2 at 3.03, 2 at 3.04 and 2 at 3.07 Å)", "W1": "8 V (4 at 2.64 and 4 at 2.66 Å) and 6 W (2 at 3.04 and 4 at 3.06 Å)", "W2": "8 V (2 at 2.62, 4 at 2.64 and 2 at 2.66 Å), 2 Ru at 3.03 Å and 4 W (2 at 3.04 and 2 at 3.06 Å)", "Ru": "8 V (4 at 2.61 and 4 at 2.64 Å), 4 W at 3.03 Å and 2 Ru at 3.04 Å"}, "lowest_mixture_of_other_formulas": [{"formula": "V3Ru", "space_group": "Immm", "share_of_atoms": 0.5, "formation_energy_eV_per_atom": -0.341, "structure_is_by_analogy": true}, {"formula": "VW3", "space_group": "Fm-3m", "share_of_atoms": 0.5, "formation_energy_eV_per_atom": -0.092, "structure_is_from": "the Materials Project"}], "energy_above_that_mixture_meV_per_atom": 21}, "notes_on_the_results": {"notes": ["No lower state came from starting with parallel or opposed spins."]}, "run_times": {"relaxation_and_ground_state": ["The learned potential PET-OMat, first guess at the structure, which DFT may not use (8 atoms): 10 s on 4 vCPUs (AMD EPYC).", "Our DFT code, r²SCAN single point, 9 runs (8 atoms): from 9 s (288 k-points, light settings) to 21 s (288 k-points, spin-polarised, light settings) on 4 vCPUs (AMD EPYC), summing to 2.3 min.", "Our DFT code, r²SCAN single point, 2 runs (16 atoms, 144 k-points, spin-polarised, light settings): 13 s each on 16 vCPUs (AMD EPYC).", "Our DFT code, r²SCAN relaxation, 2 runs (8 atoms): 10 s (324 k-points, 5 steps) and 12 s (704 k-points, 4 steps) on 16 vCPUs (AMD EPYC).", "Our DFT code, r²SCAN single point with band energies (8 atoms, 420 k-points, bands at 336 k-points): 9 s on 16 vCPUs (AMD EPYC).", "Our DFT code, r²SCAN single point with density of states (8 atoms, 216 k-points, 1,728-point k-mesh for the density of states): 6 s on 16 vCPUs (AMD EPYC).", "Our DFT code, r²SCAN+SOC single point with density of states (8 atoms, 216 k-points, 1,728-point k-mesh for the density of states): 28 s on 16 vCPUs (AMD EPYC).", "Together these used 34 vCPU-minutes."]}}